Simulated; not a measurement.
{"formula": "Fe0.5Ni0.5B", "space_group": "Cmcm", "property": "random alloy", "of": {"alloy": "Fe1-xNixB", "x": 0.5}, "method": {"name": "r²SCAN on a special quasirandom cell of 60 atoms, at 0 K and without the entropy of mixing", "program": "The DFT code, and icet 4.0 for the arrangement", "known_error": "We have no test on such alloys, and in our tests on eight alloys of two metals, the mixing energy missed the measured or fitted one by 17 meV per atom on average, and by 48 in Cu–Au."}, "notes": ["The cell's spins were started in the ferromagnetic order that was found for FeB. No other start was tried, so a lower state may exist, and a real alloy's spins may be disordered. The mixing energy is taken from each end member's own lowest state, which for NiB has no moments.", "In our tests on metals, r²SCAN made strong magnets' moments 14% too large on average, and gave moments to many that have no magnetic order, which can also shift a mixing energy.", "The distances are means over each shared site's 7 nearest atoms.", "r²SCAN puts the magnetic metals Cr, Fe and Co too low in energy beside many of their compounds, so one that has been made can seem unstable, most of all where that element is among its competing phases. In our tests, the formation energies of CoSb, Co₂P, Zr₂Co, HfCo₂, FeGe, FeSi and Cr₃Si lay about 0.1 to 0.2 eV per atom above measured ones, but those of Pt's alloys with Cr or Fe (CrPt₃, FePt, FePt₃ and Fe₃Pt) lay about as far below."], "structure": {"cell": {"a": 2.908, "b": 7.407, "c": 2.954}, "sites": [[{"Fe": 0.5, "Ni": 0.5}, "4c", 0, 0.1447, 0.25], ["B", "4c", 0, 0.4308, 0.25]], "relaxed_in": "r²SCAN", "starting_structure": "one between the relaxed FeB and NiB, both begun in the structure of FeB, which is a calculated one from the Materials Project"}, "values": {"mixing_energy_meV_per_atom": 16.0, "interaction_parameter_eV_per_shared_site": 0.128, "formation_energy_eV_per_atom": -0.239, "net_spin_moment_μB_per_atom": 0.41, "mean_sizes_of_spin_moments_in_atomic_spheres_μB": {"Fe": 1.73}, "density_g_per_cm3": 7.11, "volume_Å3_per_atom": 7.95, "volume_above_vegards_law_percent": -0.3, "mean_nearest_neighbour_distances_Å": {"Fe–B": 2.14, "Ni–B": 2.15}}, "ground_state": {"method": "r²SCAN", "program": "dft", "energy_above_hull_meV_per_atom": 24}, "notes_on_the_results": {"notes": ["Among measured and predicted phases the hull is of FeNiB2 (Amm2), and lies 8 meV per atom below the end members in this structure, from which the mixing energy is taken.", "The mixing energy takes the end members on the cell's own k-points, and would be 16.0 meV per atom with them on their usual meshes. In our tests on small cells of metals, the k-points left errors of up to 4 meV per atom in the mixing energy.", "The structure is the supercell's average, in FeB's symmetry, and the atoms lie up to 0.07 Å from its sites. A learned potential took the relaxation's first steps, and DFT finished it.", "The formation energy is relative to ferromagnetic fcc Ni, ferromagnetic bcc Fe and α-rhombohedral B.", "The crystal lies 24 meV per atom above another structure of this formula, one from OQMD in space group Amm2. That structure has a formation energy of −0.264 eV per atom and 8.0 Å³ per atom, and is listed with 4 atoms in its primitive cell. On its own mesh of k-points, that structure's gap is zero in r²SCAN."]}, "run_times": {"this_property": ["r²SCAN single point, 12 runs: from 6 s (4 atoms, 270 k-points, spin-polarised) to 12 s (8 atoms, 720 k-points, spin-polarised, light settings) on 4 vCPUs (AMD EPYC), summing to 1.8 min.", "r²SCAN single point, 8 runs (spin-polarised): from 4 s (8 atoms, 720 k-points, light settings) to 7 s (8 atoms, 1,352 k-points) on 16 vCPUs (AMD EPYC), summing to 45 s.", "r²SCAN relaxation, 6 runs (spin-polarised): from 7 s (4 atoms, 1,200 k-points, 7 steps) to 17 s (16 atoms, 330 k-points, 9 steps) on 16 vCPUs (AMD EPYC), summing to 63 s.", "r²SCAN relaxation, 2 runs (4 atoms, 1,200 k-points): 6 s (2 steps) and 24 s (8 steps) on 4 vCPUs (AMD EPYC).", "r²SCAN single point with band energies (4 atoms, 6,912 k-points, bands at 1,002 k-points, spin-polarised): 8 s on 16 vCPUs (AMD EPYC).", "The learned potential PET-OMat, first guess at the structure, which DFT may not use (4 atoms): 8 s on 4 vCPUs (AMD EPYC).", "r²SCAN single point, 4 runs (4 atoms): from 6 s (270 k-points, spin-polarised) to 9 s (1,440 k-points, spin-polarised, light settings) on 4 vCPUs (AMD EPYC), summing to 31 s.", "r²SCAN single point, 3 runs: from 10 s (4 atoms, 3,150 k-points) to 6.5 min (60 atoms, 210 k-points, spin-polarised) on 16 vCPUs (AMD EPYC), summing to 7.0 min.", "r²SCAN relaxation (4 atoms, 1,200 k-points, 7 steps): 13 s on 4 vCPUs (AMD EPYC).", "r²SCAN relaxation, 2 runs: 17 s (4 atoms, 6,600 k-points, 9 steps) and 7.3 min (60 atoms, 100 k-points, spin-polarised, 7 steps) on 16 vCPUs (AMD EPYC).", "r²SCAN single point with band energies (4 atoms, 1,440 k-points, bands at 1,002 k-points): 10 s on 4 vCPUs (Intel Xeon).", "The learned potential PET-OMat, relaxations of the shaken end members, with the choice of their supercell (60 atoms): 31 s on 4 vCPUs (AMD EPYC).", "icet and the learned potential PET-OMat, search for a special quasirandom structure, and its relaxation to start DFT from (60 atoms): 43 s on 4 vCPUs (AMD EPYC).", "Together these used 4.7 vCPU-hours.", "Its runs, timed or not, include those on its pure end members."]}}